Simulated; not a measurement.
{"formula": "Ga2AlN3", "space_group": "Imm2", "property": "point defect", "of": {"defect": "Mg on Ga's site"}, "method": {"name": "HSE06 supercell at one k-point, with the atoms held where r²SCAN left them after a search in PBEsol, and corrected for its size", "program": "VASP 6.6.1, with our DFT code for the band gap and the permittivities, and pydefect 0.10.1 for the correction", "known_error": "Only two deep acceptors' levels were checked, which were 0.06 and 0.13 eV deeper than measured; it binds localised holes less deeply than our study in r²SCAN, by up to 2 eV in the widest gaps."}, "notes": ["Charges from +1 to −1 were calculated, in a supercell of 72 atoms whose images lie 9.5 Å apart. There, at one mean-value k-point, away from Γ, VASP relaxed nine defect structures with PBEsol, and then, with r²SCAN, the best at each charge that the defect held. A relaxation stops, often at its first step in the second functional, once it is predicted to gain under 4 meV more in the first or 8 meV in the second, and that gain is counted. One that runs out of steps may have up to 50 meV left. The size correction (after Kumagai and Oba) uses a static permittivity of 9.2.", "Only the nearest neighbours are listed, so longer bonds may be left out.", "The remaining notes are on the crystal's structure and ground state.", "The gap in r²SCAN is typically 20 to 30% too narrow, by our tests."], "caution": "Some of these results are doubtful; see the notes after them.", "values": {"host_band_gap_eV": 3.77, "stable_charges": [0, -1], "further_charges_may_be_stable": true, "transition_levels": [{"charges": "0/-1", "above_valence_band_eV": null, "below_conduction_band_eV": null}]}, "structure": {"cell": {"a": 3.151, "b": 9.453, "c": 4.451}, "sites": [["Ga", "4d", 0, 0.3341, 0], ["Al", "2a", 0, 0, 0.0011], ["N", "2b", 0, 0.5, 0.7377], ["N", "4d", 0, 0.1627, 0.7565]], "relaxed_in": "r²SCAN", "starting_structure": "a calculated one from the Alexandria database"}, "ground_state": {"method": "r²SCAN", "program": "our DFT code", "energy_above_hull_meV_per_atom": 13, "magnetic_order": "none"}, "notes_on_the_results": {"notes": ["VASP then ran HSE06 on three of the defect's structures and on the perfect cell, with the atoms held. Those are the states that were stable in r²SCAN or might become so, and the hybrid hasn't tested any other charge. The valence-band top is the perfect cell's highest level, moved by r²SCAN's step from its k-point to the true top, and the gap of 3.8 eV is HSE06's by our DFT code.", "A carrier is widely spread in the hybrid. In so small a cell its exchange with itself and the size correction then make its level too deep, so that isn't settled. In our tests such acceptors came out 0.15 to 0.35 eV deeper than measured.", "As the Fermi level rises through the gap, the defect's charge goes from 0 to −1. (0/−1) isn't settled, and came out 0.39 eV above the valence-band top and 3.38 eV below the conduction-band bottom. No positive state was found to be stable in the gap (but no starting structure put a second hole into the first one's distortion).", "Counting from the valence-band top, the study from r²SCAN's energies, in the same gap, has (0/−1) at 0.60 eV. That study's energy at a charge of 0 isn't plain r²SCAN's, whose self-interaction tends to spread a carrier. The trapped hole's energy is taken from its orbital, as calculated in the same structure without that carrier.", "At a charge of −1, it has 4 N at 2.03 Å, where Ga had 4 N at 1.95 Å. At a charge of 0, with one unpaired electron and 49% of the atoms' spin on one N, it has 4 N at 2.01 to 2.15 Å, where Ga had 4 N at 1.95 Å.", "At a charge of 0 a carrier has a wide orbital, which in so small a cell gains up to 0.16 eV too much by exchange with itself, so it may be bound that much less. With self-interaction taken out, the study in r²SCAN traps a hole 0.60 eV from the valence-band top, at a charge of 0. Methods can differ by half an eV or more on such a carrier, even on one structure.", "HSE06 often makes so wide a gap too narrow, by a few tenths of an eV or, in the widest, by over 2 eV, so levels may lie further from one edge or both than is given, and one just inside the true gap may be missed."]}, "run_times": {"this_property": ["Our DFT code, r²SCAN single point (6 atoms, 135 k-points): 6 s on 4 vCPUs (Intel Xeon Platinum 8488C).", "Our DFT code, HSE06 single point (6 atoms, 135 k-points): 12 s on 16 vCPUs (AMD EPYC).", "Our DFT code, r²SCAN single point with band energies (6 atoms, 243 k-points, bands at 4 k-points): 9 s on 4 vCPUs (Intel Xeon Platinum 8175M).", "Our DFT code, r²SCAN DFPT Γ-point phonons, permittivity and Born charges with their ground state (6 atoms, 240 k-points, further k-points of its own for the field's response): 40 s on 4 vCPUs (Intel Xeon 6975P-C).", "pydefect, finite-size charge corrections, 12 runs: 2 to 3 s each on 4 vCPUs, summing to 29 s.", "Its runs, timed or not, include those on the perfect crystal, and the semilocal search for the defect's structures."]}}